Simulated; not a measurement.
{"formula": "Hf3Ni2Au3", "space_group": "P-62m", "property": "relaxed structure and formation energy", "method": {"name": "r²SCAN", "program": "our DFT code", "known_error": "On alloys and other crystals with few anions or none in our tests, it missed measured formation enthalpies by 0.05 eV per atom and volumes by 1.5% on average. Its competing phases and elements may have used any of our builds. Put on one zero, their energies agreed within 0.13 meV per atom in nine of ten, but about one magnetic run in fifty ended in another state."}, "notes": ["A learned potential took the relaxation's first steps, and DFT finished it. No distortion of lower symmetry was looked for, except any that an order of spins or orbitals brings, so the crystal may be unstable against one.", "The values with spin–orbit coupling rest on a further run, with no atom moved. All the others leave it out. In our tests on six compounds, our DFT code and VASP differed by 0.01 eV per atom on average in the coupling's effect on the formation energy.", "The hull is built from a list of measured and predicted phases of these elements, in the same method. Most of those were relaxed by a learned potential and then loosely by DFT, which in a few left the potential's cell as it was.", "In our tests the cohesive energies of 22 transition metals missed by 0.4 eV per atom on average, and a compound carries its elements' errors in proportion.", "The states at the Fermi level are averaged over about 0.1 eV.", "The formation energy is relative to hcp Hf, ferromagnetic fcc Ni and fcc Au.", "Our list of phases has no other structure of this formula, so none was compared."], "structure": {"cell": {"a": 6.889, "c": 3.313}, "sites": [["Hf", "3f", 0.4125, 0, 0], ["Ni", "2d", "1/3", "2/3", 0.5], ["Au", "3g", 0.7581, 0, 0.5]], "relaxed_in": "r²SCAN", "before_relaxation": {"source": "a guess, made by putting other elements into another crystal's structure, and relaxing or resizing it with learned potentials", "space_group": "P-62m", "cell": {"a": 6.912, "c": 3.261}, "sites": [["Hf", "3f", 0.4113, 0, 0], ["Ni", "2d", "1/3", "2/3", 0.5], ["Au", "3g", 0.7575, 0, 0.5]]}}, "values": {"formation_energy_eV_per_atom": -0.585, "energy_above_hull_meV_per_atom": 1, "cohesive_energy_eV_per_atom": 5.42, "band_gap_eV": 0.0, "states_at_fermi_level_per_eV_per_atom": 0.6, "unenhanced_sommerfeld_coefficient_mJ_per_K2_per_mol_of_atoms": 1.42, "density_g_per_cm3": 15.17, "volume_Å3_per_atom": 17.02, "magnetic_order": "none", "formation_energy_with_spin_orbit_eV_per_atom": -0.616, "band_gap_with_spin_orbit_eV": 0.0, "states_at_fermi_level_with_spin_orbit_per_eV_per_atom": 0.58, "dimensions_of_bonding": 3, "is_polar": false, "nearest_neighbours_Å": {"Hf–Ni": 2.66, "Ni–Au": 2.67}, "neighbours": {"Hf": "4 Ni at 2.66 Å, 6 Au (2 at 2.90 and 4 at 2.98 Å) and 2 Hf at 3.31 Å", "Ni": "6 Hf at 2.66 Å and 3 Au at 2.67 Å", "Au": "2 Ni at 2.67 Å, 4 Au (2 at 2.89 and 2 at 3.31 Å) and 6 Hf (2 at 2.90 and 4 at 2.98 Å)"}, "shortest_distances_of_other_pairs_Å": {"Ni–Ni": 3.31}, "lowest_mixture_of_other_formulas": [{"formula": "Hf2Ni2Au", "space_group": "P4/mbm", "share_of_atoms": 0.625, "formation_energy_eV_per_atom": -0.581, "structure_is_from": "OQMD"}, {"formula": "HfAu2", "space_group": "I4/mmm", "share_of_atoms": 0.375, "formation_energy_eV_per_atom": -0.596, "structure_is_from": "the Materials Project"}], "energy_above_that_mixture_meV_per_atom": 1}, "notes_on_the_results": {"notes": ["The relaxed crystal is itself among the listed phases, one built by analogy with a form of Hf₃Co₂Au₃.", "No lower state came from starting with parallel or opposed spins."]}, "run_times": {"relaxation_and_ground_state": ["The learned potential PET-OMat, first guess at the structure, which DFT may not use (8 atoms): 9 s on 4 vCPUs (AMD EPYC).", "Our DFT code, r²SCAN single point, 11 runs: from 8 s (8 atoms, 275 k-points, light settings) to 36 s (16 atoms, 150 k-points, spin-polarised, light settings) on 4 vCPUs (AMD EPYC), summing to 3.0 min.", "Our DFT code, r²SCAN single point, 3 runs (16 atoms, spin-polarised, light settings): from 34 s to 36 s (both of those: 216 k-points) on 16 vCPUs (AMD EPYC), summing to 1.8 min.", "Our DFT code, r²SCAN relaxation (8 atoms, 324 k-points, 6 steps): 19 s on 4 vCPUs (AMD EPYC).", "Our DFT code, r²SCAN relaxation (8 atoms, 735 k-points, 4 steps): 14 s on 16 vCPUs (AMD EPYC).", "Our DFT code, r²SCAN single point with band energies (8 atoms, 432 k-points, bands at 162 k-points): 32 s on 4 vCPUs (AMD EPYC).", "Our DFT code, r²SCAN single point with density of states (8 atoms, 225 k-points, 1,800-point k-mesh for the density of states): 21 s on 4 vCPUs (AMD EPYC).", "Our DFT code, r²SCAN+SOC single point with density of states (8 atoms, 225 k-points, 1,800-point k-mesh for the density of states): 33 s on 16 vCPUs (AMD EPYC).", "Together these used 58 vCPU-minutes."]}}